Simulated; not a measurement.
{"property": "capture of carriers at a defect's level", "host": "cubic BN", "formula": "BN", "space_group": "F-43m", "defect": "O on a site of N", "symbol": "O_N", "level": "(+1/0)", "series": ["Capture at the levels of O_N in cubic BN", "Capture at the (+1/0) level of O_N in cubic BN, alone and with a neighbouring defect", "Capture at the (+1/0) level of defects on a site of N in cubic BN", "Capture at the (+1/0) level of O on an anion's site, in several hosts"], "method": "Every value is calculated by DFT, and not measured, in our plane-wave PAW DFT code. Each is under its method's name: the screened hybrid HSE06; DD-r²SCAN, which is r²SCAN with a share of 1/ε∞ = 0.224 of unscreened exact exchange; the middle-range hybrid HISS; or plain r²SCAN, whose gap is too narrow. The cell has 216 sites, on r²SCAN's lattice, with one mean-value k-point and smooth cutoffs centred on 510 eV (HSE06 and HISS) and 540 eV (DD-r²SCAN and r²SCAN). Each charge's start came from a search of many sites, shapes and spins in r²SCAN and HSE06, on an earlier build. HSE06 relaxed those starts. To find two states that a downhill path joins, one charge's structure is then given the other charge and relaxed. Each method relaxed both states at those spins, and followed each along the line through the minima, with closed shells kept unpolarised. Lower electronic states were searched for at both minima's structures, and not at the other points. The points take a looser SCF tolerance than the default, which moved a test's energy by under 0.2 meV. Where the carrier leaves its orbital on the defect, the difference of the two curves is extended as a straight line. Levels have Kumagai and Oba's correction (Phys. Rev. B 89, 195205), and count from that method's own band edges. The ions beyond the cell are added, as a second vibration that a point charge displaces, to the relaxation energies, Huang–Rhys factors, light, barriers and cross-sections. Cross-sections follow Alkauskas, Yan and Van de Walle (Phys. Rev. B 90, 075202), on each method's anharmonic curves. All take HSE06's electron–phonon coupling with the bands within 26 meV of the edge, uncorrected for the cell's charge, and a point charge's Sommerfeld factor at HSE06's harmonic mean mass. That analysis is by our own code. There is no spin–orbit coupling, dispersion term, vibrational entropy or narrowing of the gap by vibrations.", "lab_check": {"result": "This kind missed most of the marks that were set before it was compared with measurements. Only its levels passed. The figures are HSE06's, mostly for Si, Ge and GaN, and no gate oxide or silicon nitride was checked.", "levels": "Passed in HSE06 and DD-r²SCAN, and missed in the other two. 55 of 57 were found, and missed by 0.13 eV on average (10% of the gap), and by up to 0.67. DD-r²SCAN's missed by 0.13, HISS's by 0.18 and r²SCAN's by 0.28. Differences within a host missed by 0.14 eV, which is 90% of their mean size, though those over 0.2 eV had the right sign in 93% of pairs. The only three in oxides (Ga₂O₃ and ZnO) were all about 0.4 eV too shallow (34 to 71% of their depth). HSE06's gaps of GaN and AlN are 8% too narrow, and the other hybrids' 5 to 16% too wide. Oxides' gaps may be further off.", "relaxation_energies": "Missed. 20 were too large by 0.17 eV on average (53% of the measured mean), as an offset and not a factor, and the other hybrids' were larger still. In GaN about 0.07 eV of that comes from how the measured ones are defined. Changes within a host were good to 28%, and those over 0.1 eV had the right sign in 96% of pairs. Ten phonon energies were 37% too low, largely as they leave out the ions beyond the cell.", "light": "Missed. All 16 energies were too low, by 0.45 eV on average (17%; DD-r²SCAN's missed by 12% and HISS's by 11%) and by up to 1.3 in ZnO, though changes over 0.2 eV within a host all had the right sign. Ten widths in GaN were within 11% on average, but their order was unreliable.", "cross_sections": "Missed badly. 30 of 44 got a value. The 16 that release under three times their relaxation energy were off by a median factor of 10, and by up to 10⁵. The other 14 were off by a median factor of about 6,000, and by up to 10¹⁰ or more, nearly all too low, as were all 7 at attractive centres.", "barriers": "Missed. The cross-sections' own had a value for only 11, which missed by 0.02 eV on average, or as much as their size. Of the 16 classical barriers on the curves, 8 were under 0.1 eV, and the rest were 0.12 to 2.3 eV. So a high barrier or a small cross-section here doesn't show that the real capture is slow."}, "known_error": "A random sample, of 69 levels of 25 defects, was repeated in HSE06 in a cell about twice as large, at one k-point. In gaps over 2 eV the levels moved by 0.3% of the gap on average, the relaxation energies by 1.5% of their mean and the barriers by 5% of theirs. In narrower gaps those were 1.3%, 7% and 27%, the last mostly in a few cases. Cross-sections typically moved under twofold, but at worst by over 10⁵ (in Ge). By the later, fuller set of those repeats, about one in nine distances between the minima, and one in seven Huang–Rhys factors, moved by 10% or more. Searching 26 crossings in all coordinates changed their barriers by about 20% of their mean, and lowered 5 by over 0.1 eV. In a small cell, VASP's HSE06 repeated 172 sums of the two relaxation energies to 0.3% of their mean in the wider gaps, and to 0.5% in the narrower. In one more it ended in another electronic state, and was 55% higher. A barrier that rests on an extended curve is rough. Searching 61 defects again, with three times the random moves, found a lower state at 7 of their 183 stable charges (4%).", "definitions": "Q is the mass-weighted distance along the straight line from the higher charge's minimum (x = 0) to the lower's (x = 1). A charge's relaxation energy is its energy at the other's structure above its own minimum. Its phonon energy is from the cell's curvature along Q about that minimum, and its Huang–Rhys factor counts the phonons in its relaxation. A barrier on the curves is the least classical energy at which the two states meet, with the carrier at its band's edge. Tunnelling or a crossing off the line can make a real activation energy far lower, and a repulsive centre's field adds to it. Marcus's is (released − λ)²/4λ, for the mean relaxation energy λ, where the two are within twofold. A capture is inverted if it releases more than the final charge's relaxation energy. Light's energies are vertical ones, between the level and that band's edge. They're given where they lie in the gap and both charges keep the carrier on the defect, and don't show that it glows. A width is at half height, for a Gaussian. It takes one vibration along the line for all those in the cell, and so is narrower than they would give wherever soft and stiff ones both take part. A cross-section is for direct capture by many phonons alone, into one final structure, and is the coefficient over √(3kT/m), with the density-of-states mass. It leaves out capture through excited or hydrogen-like states, other vibrations, Auger capture and light, so a real one can be far larger. The carrier is taken to be in its band, though many oxides trap holes by themselves. A host's atom between the sites, with an empty site beside it, has sometimes just swung aside by about 1 Å, with its bonds whole. A small v is a vacancy.", "notes_with_values_in_HSE06_unless_they_name_another_method": ["Some of these results are doubtful; see the notes after them."], "band_gap_eV": {"HSE06": 5.79, "DD-r²SCAN": 6.68, "HISS": 6.65, "r²SCAN": 5.0}, "level_above_valence_band_eV": {"HSE06": 5.42, "DD-r²SCAN": 5.88, "HISS": 6.06, "r²SCAN": 4.77}, "distance_between_the_minima_u½Å": {"HSE06": 1.49, "DD-r²SCAN": 1.57, "HISS": 1.61, "r²SCAN": 1.43}, "longest_move_of_an_atom_Å": {"HSE06": 0.33, "DD-r²SCAN": 0.34, "HISS": 0.35, "r²SCAN": 0.31}, "part_of_each_relaxation_energy_from_ions_beyond_the_cell_eV": 0.15, "states": [{"charge": 1, "net_spin_μB": 0, "structure_in_HSE06": "One O lies on a 4-fold site of N, with 4 B at 1.64 Å.", "relaxation_energy_eV": {"HSE06": 1.02, "DD-r²SCAN": 1.14, "HISS": 1.18, "r²SCAN": 0.97}, "phonon_energy_meV": {"HSE06": 75, "DD-r²SCAN": 75, "HISS": 76, "r²SCAN": 74}, "Huang_Rhys_factor": {"HSE06": 12.0, "DD-r²SCAN": 14.0, "HISS": 14.0, "r²SCAN": 12.0}}, {"charge": 0, "net_spin_μB": 1, "structure_in_HSE06": "One O lies on a 4-fold site of N, with 3 B at 1.54 Å.", "relaxation_is_a_rough_one_from_an_extended_curve_in": "HSE06, DD-r²SCAN, HISS and r²SCAN", "relaxation_energy_eV": {"HSE06": 0.89, "DD-r²SCAN": 1.01, "HISS": 1.13, "r²SCAN": 0.82}, "phonon_energy_meV": {"HSE06": 61, "DD-r²SCAN": 68, "HISS": 70, "r²SCAN": 59}, "Huang_Rhys_factor": {"HSE06": 13.0, "DD-r²SCAN": 14.0, "HISS": 15.0, "r²SCAN": 12.0}}], "electron_capture": {"reaction": "O_N(+1) + e⁻ → O_N(0)", "centre": "attractive", "energy_released_eV": {"HSE06": 0.36, "DD-r²SCAN": 0.8, "HISS": 0.59, "r²SCAN": 0.22}, "barrier_rests_on_an_extended_curve_in": "HSE06, DD-r²SCAN, HISS and r²SCAN", "barrier_on_the_curves_eV": {"HSE06": 0.1, "DD-r²SCAN": 0.02, "HISS": 0.09, "r²SCAN": 0.13}, "Marcus's_barrier_eV": {"HSE06": 0.09, "DD-r²SCAN": 0.02, "HISS": 0.07, "r²SCAN": 0.13}, "absorbed_light_that_frees_the_carrier_eV": {"HSE06": 1.38, "DD-r²SCAN": 1.94, "HISS": 1.77, "r²SCAN": 1.19}, "doubts_on_the_cross_section": "A value over 1.0e-13 cm² passes what s-wave scattering allows at 300 K, so it only shows that the capture is very fast.", "direct_multiphonon_cross_section_at_300_K_cm²": {"HSE06": 1.6e-13, "DD-r²SCAN": 2.2e-12, "HISS": 2.7e-13, "r²SCAN": 4.3e-14}, "its_range_among_the_hybrids_in_decades": 1.1, "in_HSE06": {"coupling_eV_per_u½Å": 0.29, "coupling_taken_at": "O_N(0)", "Sommerfeld_factor_at_300_K": 14.0, "coefficient_at_300_K_cm³_per_s": 3e-06, "cross_section_cm²": {"150 K": 2.5e-13, "450 K": 1.5e-13}, "its_activation_energy_near_300_K_eV": -0.01}}, "hole_capture": {"reaction": "O_N(0) + h⁺ → O_N(+1)", "centre": "neutral", "energy_released_eV": {"HSE06": 5.42, "DD-r²SCAN": 5.88, "HISS": 6.06, "r²SCAN": 4.77}, "barrier_on_the_curves_eV": {"HSE06": "over 2.5", "DD-r²SCAN": "over 2.5", "HISS": "over 2.5", "r²SCAN": "over 2.5"}, "Marcus's_barrier_eV": {"HSE06": "over 2.5", "DD-r²SCAN": "over 2.5", "HISS": "over 2.5", "r²SCAN": "over 2.5"}, "emitted_light_eV": {"HSE06": 4.41, "DD-r²SCAN": 4.75, "HISS": 4.88, "r²SCAN": 3.8}, "its_width_at_0_K_eV": {"HSE06": 0.59, "DD-r²SCAN": 0.61, "HISS": 0.62, "r²SCAN": 0.6}, "doubts_on_the_cross_section": "In HSE06 the capture releases over three times its relaxation energy, where one vibration gives far too little, and other routes usually take over.", "direct_multiphonon_cross_section_at_300_K_cm²": {"HSE06": "under 1e-24", "DD-r²SCAN": "under 1e-24", "HISS": "under 1e-24", "r²SCAN": "under 1e-24"}, "in_HSE06": {"coupling_eV_per_u½Å": 0.041, "coupling_taken_at": "O_N(0)", "Sommerfeld_factor_at_300_K": 1.0}}, "agreement_between_methods": {"the_level_lies": {"in the gap's upper half": "HSE06, DD-r²SCAN, HISS and r²SCAN"}, "the_lower_barrier_on_the_curves_is": {"the electron's": "HSE06, DD-r²SCAN, HISS and r²SCAN"}, "the_electron's_capture_is": {"not inverted": "HSE06, DD-r²SCAN, HISS and r²SCAN"}, "the_hole's_capture_is": {"inverted": "HSE06, DD-r²SCAN, HISS and r²SCAN"}, "range_of_λ_among_the_hybrids_as_percent_of_its_mean": 19}, "atoms_in_HSE06": {"orbital_that_takes_the_carrier": "By Löwdin's projections at x = 0.75 and one k-point, which can make like atoms differ, it has 41% on B3 (mostly p) and 6% on O1 (mostly s), and 8% on the half of the atoms that is furthest from the defect.", "bonds_and_near_distances_that_change_most_Å_from_+1_to_0": ["B3–O1 1.643 → 2.173", "B4–O1 1.644 → 1.540", "B2–O1 1.643 → 1.539", "B1–O1 1.643 → 1.540", "N2–B5 1.582 → 1.554", "N1–B6 1.582 → 1.554"], "columns": "atom | place at x = 0, in Å from the defect's middle | move to x = 1, in Å | moments at x = 0 and 1, in μB | Bader charges likewise", "nearest_atoms": ["O1 | 0.00 0.00 0.00 | 0.12 0.12 0.12 | 0.00 0.05 | -1.56 -1.60", "B1 | 0.95 -0.95 0.95 | -0.01 0.06 -0.01 | 0.00 0.01 | 2.27 2.28", "B2 | -0.95 0.95 0.95 | 0.06 -0.01 -0.01 | 0.00 0.01 | 2.27 2.28", "B3 | -0.95 -0.95 -0.95 | -0.19 -0.19 -0.19 | 0.00 0.31 | 2.27 1.90", "B4 | 0.95 0.95 -0.95 | -0.01 -0.01 0.06 | 0.00 0.01 | 2.27 2.28", "N1 | -1.80 0.00 -1.80 | -0.03 0.01 -0.03 | 0.00 0.05 | -2.24 -2.32", "N2 | 0.00 -1.80 -1.80 | 0.01 -0.03 -0.03 | 0.00 0.05 | -2.24 -2.31", "B5 | -0.91 -2.71 -2.71 | 0.00 0.00 0.00 | 0.00 0.04 | 2.24 2.23", "B6 | -2.71 -0.91 -2.71 | 0.00 0.00 0.00 | 0.00 0.04 | 2.24 2.23"]}, "curves_in_HSE06": {"columns": "x | Q in u½Å | the cell's energy in eV above its own minimum, of O_N(+1) | of O_N(0). Brackets mark a point that the curve leaves out, as one charge's electrons are changing their state there or before it, and a dash one that wasn't obtained.", "points": ["-0.85 | -1.27 | 2.688 | (2.883)", "-0.70 | -1.04 | 1.473 | (1.697)", "-0.52 | -0.77 | 0.649 | (0.896)", "-0.36 | -0.54 | 0.267 | (0.525)", "0.00 | 0.00 | 0.000 | (0.235)", "0.25 | 0.37 | 0.074 | (0.212)", "0.50 | 0.74 | 0.254 | (0.159)", "0.75 | 1.12 | 0.515 | 0.055", "1.00 | 1.49 | 0.865 | 0.000", "1.42 | 2.12 | 1.715 | 0.208", "1.71 | 2.54 | 2.518 | 0.613", "2.05 | 3.05 | 3.748 | 1.413", "2.40 | 3.58 | 5.309 | 2.613"]}, "repeats": {"HSE06_in_96_sites_at_one_k_point": {"note": "A relaxation energy is a rough one, from an extended curve.", "level_above_valence_band_eV": 5.42, "distance_u½Å": 1.4, "relaxation_energies_eV": [1.0, 0.82], "barriers_eV": {"electron": 0.08, "hole": "over 2.5"}}, "HSE06_in_512_sites_at_one_k_point": {"note": "A relaxation energy is a rough one, from an extended curve.", "level_above_valence_band_eV": 5.43, "distance_u½Å": 1.52, "relaxation_energies_eV": [1.02, 0.89], "barriers_eV": {"electron": 0.1, "hole": "over 2.5"}, "cross_sections_at_300_K_cm²": {"electron": 1.7e-13, "hole": "under 1e-24"}}}, "host_crystal": {"primitive_cell_Å": ["1.8049 -1.8049 0.0000", "-1.8049 0.0000 -1.8049", "1.8049 1.8049 0.0000"], "supercell_matrix": [[-3, 0, 3], [-3, 0, -3], [-3, -6, -3]], "nearest_image_Å": 10.8, "means_over_directions_in_r²SCAN": {"optical_permittivity": 4.46, "static_permittivity": 6.93, "mean_longitudinal_optical_phonon_meV": 161}, "masses_of_one_band_and_valley_in_HSE06": {"electron": {"density_of_states": 0.41, "harmonic_mean": 0.37}, "hole": {"density_of_states": 1.0, "harmonic_mean": 0.49}}}, "notes_on_the_results": {"notes_with_values_in_HSE06_unless_they_name_another_method": ["O_N(0) is never the lowest charge (a negative U), by at least 0.01 eV: +1 and -1 are equal at 5.41 eV from the valence band's edge.", "In HSE06 and r²SCAN the curves leave out one or more points at or between the minima, from where the energy or slope breaks from their trend, so barriers beyond that are less sure."]}, "run_times": ["HSE06 relaxation and search for lower electronic states in our DFT code, 3 runs (216 atoms): 25 to 27 s each on one H200.", "HSE06 in our DFT code: both charges' relaxations, the points of both curves, and the searches for lower electronic states, 3 runs (96 to 512 atoms): 109 to 367 s each on one H200.", "HSE06 relaxation of the perfect supercell, and band edges in the primitive cell, in our DFT code, 3 runs (96 to 512 atoms): 14 to 20 s each on one H200.", "HSE06 electron–phonon couplings with the band edges in our DFT code, 2 runs (216 to 512 atoms): 98 to 356 s each on one H200.", "DD-r²SCAN in our DFT code: both charges' relaxations, the points of both curves, and the searches for lower electronic states (216 atoms): 164 s on one H200.", "DD-r²SCAN relaxation of the perfect supercell, and band edges in the primitive cell, in our DFT code (216 atoms): 14 s on one H200.", "HISS in our DFT code: both charges' relaxations, the points of both curves, and the searches for lower electronic states (216 atoms): 195 s on one H200.", "HISS relaxation of the perfect supercell, and band edges in the primitive cell, in our DFT code (216 atoms): 21 s on one H200.", "r²SCAN in our DFT code: both charges' relaxations, the points of both curves, and the searches for lower electronic states (216 atoms): 364 s on 32 vCPUs (AMD EPYC).", "r²SCAN relaxation of the perfect supercell, and band edges in the primitive cell, in our DFT code (216 atoms): 12 s on 32 vCPUs (AMD EPYC)."]}